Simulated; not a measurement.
{"material": "amorphous Zn₅₃Ga₄₇ oxide", "family": "amorphous oxide semiconductors", "design": {"base": "Zn", "second": "Ga", "second_percent": 47, "third": null, "third_percent": 0, "fourth": null, "fourth_percent": 0}, "nominal_atomic_percent": {"Ga": 21.03, "O": 55.26, "Zn": 23.71}, "method": "One cell of this glass, which learned potentials quenched from the melt and DFT then relaxed. One cell's values scatter about the glass's. Springs kept the hot anions from pairing. So fast a quench leaves more disorder than a real glass has, and the composition may really crystallise or unmix. VASP then calculated the cells in r²SCAN+rVV10 at one k-point, without spin. A cell counts as relaxed if no force is over 0.15 eV/Å. A learned potential proposes how the ions follow a strain or a field, and directions in which it slides are pinned. That can leave one cell's modulus a fifth too high. The moduli are Voigt's averages, an upper bound. Neighbours are counted within 1.32 times the cation's usual distance to its three nearest anions, and their means are over the cations. The mean bond length averages each kind of bond's median. The formation energy is from the elements' crystals and molecules, whose runs had their own cutoff and k-meshes, with no correction. The electrons' responses are plain r²SCAN's. ε∞ is from our DFT code, by perturbation theory on a 3×3×3 mesh, with the cells as VASP had relaxed them. The ions' part of κ is VASP's, with Born charges from a finite field at one k-point. The spectrum is VASP's, of independent electrons on a 3×3×3 mesh, with the empty bands raised by HSE06's shift. Tauc's line is fitted where α is 30,000 to 200,000 per cm, and no gap is given where it ends well below the cells' lowest transitions. The index is at 633 nm, from our DFT code's ε∞, with that spectrum's dispersion.", "check_against_measurements": {"summary": "Against measurements on dense films and bulk glasses of oxides and oxynitrides, this method's mean error, and its root-mean-square error in a change, were: density 1% low and 5% (45 cases); Young's modulus 18% low and 21% (29 cases); index 1% high and 3% (34 cases); dielectric constant κ 3% low and 37% (76 cases); Tauc gap 13% low and 23% (31 cases, and 1 with no value). Over amorphous materials of all sorts, they were 1% high and 2% for 50 bond lengths, and 1% high and 13% for 53 coordination numbers. No formation energy or thermal conductivity was compared. Those cases had ε∞ from VASP's finite field at one k-point, so the index and κ with our DFT code's ε∞ haven't been compared with measurements.", "properties": {"density": {"bar": "met", "least_change_taken_as_resolved": "12%"}, "Young's modulus": {"bar": "missed, with an error in a change of 21% (23% among films), against a bar of 11% and 64% for predicting no change", "least_change_taken_as_resolved": "26%"}, "refractive index": {"bar": "missed, with an error in a change of 4.1% among films, against a bar of 3.5% and 19% for predicting no change", "least_change_taken_as_resolved": "7%"}, "dielectric constant κ": {"bar": "missed, with an error in a change of 37% (45% among films), against a bar of 15% and 90% for predicting no change", "least_change_taken_as_resolved": "57%"}, "mean bond length": {"bar": "missed, with an error in a change of 2.7% among films, against a bar of 2% and 22% for predicting no change", "least_change_taken_as_resolved": "4%"}, "mean coordination number": {"bar": "missed, with an error in a change of 13% (15% among films), against a bar of 10% and 69% for predicting no change", "least_change_taken_as_resolved": "17%"}}}, "atoms_in_the_cell": {"Ga": 20, "O": 53, "Zn": 23}, "density_g_per_cm3": 5.338, "youngs_modulus_gpa": 95.656, "mean_coordination": 4.256, "mean_bond_length_angstrom": 1.934, "formation_energy_ev_per_atom": -1.789, "static_dielectric_constant": 11.147, "refractive_index": 1.986, "bulk_modulus_gpa": 84.297, "shear_modulus_gpa": 36.486, "electronic_dielectric_constant": 3.793, "hse06_gap_between_levels_at_gamma_ev": 3.044, "failures": [], "structure_from_the_learned_potential": {"cubic_cell_side_angstrom": 10.545, "positions_angstrom": {"Ga": [[5.553, 5.242, 1.218], [0.284, 7.641, 0.524], [2.318, 0.683, 7.228], [7.302, 8.783, 8.417], [1.537, 4.048, 7.627], [10.025, 6.192, 8.548], [3.799, 3.94, 4.81], [10.422, 6.216, 3.283], [8.438, 0.726, 10.476], [4.45, 7.439, 7.704], [0.507, 4.472, 0.47], [6.053, 2.996, 9.905], [8.07, 0.969, 4.8], [6.935, 5.532, 8.617], [3.782, 0.098, 9.947], [0.476, 0.64, 4.699], [1.579, 6.519, 5.804], [7.618, 4.074, 3.469], [6.548, 9.103, 5.89], [7.332, 8.253, 0.597]], "O": [[6.807, 6.646, 1.655], [10.427, 3.444, 7.144], [7.095, 7.3, 9.482], [7.132, 1.944, 0.415], [4.501, 3.937, 0.028], [4.632, 5.429, 4.256], [5.007, 2.788, 5.697], [6.304, 3.556, 8.154], [7.072, 9.253, 2.197], [1.036, 5.872, 7.603], [1.85, 4.291, 9.674], [9.301, 7.639, 3.816], [0.086, 7.792, 9.254], [6.11, 3.959, 2.427], [4.696, 1.03, 2.778], [9.832, 1.151, 9.366], [8.175, 1.694, 6.449], [9.66, 5.162, 10.043], [3.291, 7.448, 6.28], [3.966, 6.265, 1.286], [1.692, 7.013, 3.855], [6.354, 7.638, 4.881], [3.894, 8.634, 3.362], [7.55, 9.766, 9.931], [7.807, 2.163, 3.369], [0.649, 0.608, 6.522], [5.55, 5.995, 7.462], [0.46, 2.863, 1.246], [6.437, 0.064, 4.89], [1.698, 8.662, 1.033], [2.672, 3.011, 3.713], [10.338, 2.287, 4.281], [9.028, 4.885, 2.62], [2.45, 4.563, 5.975], [1.638, 0.099, 3.425], [4.767, 1.552, 9.282], [8.17, 9.021, 6.83], [3.507, 0.21, 5.905], [0.686, 6.032, 1.516], [2.586, 10.042, 8.621], [2.557, 1.132, 0.504], [5.599, 8.929, 7.527], [0.787, 8.19, 6.316], [7.488, 4.57, 5.237], [4.688, 9.442, 0.404], [2.613, 2.449, 7.896], [9.144, 7.951, 1.135], [6.859, 4.773, 10.348], [8.492, 5.829, 7.594], [0.098, 5.346, 4.931], [3.31, 7.243, 9.143], [9.554, 0.471, 1.435], [9.379, 10.249, 4.408]], "Zn": [[4.571, 2.514, 7.572], [6.205, 1.99, 2.128], [9.793, 1.665, 7.526], [3.443, 8.007, 0.469], [1.907, 8.815, 2.944], [6.916, 3.084, 6.401], [4.752, 1.076, 4.726], [0.615, 1.107, 0.24], [5.18, 9.701, 2.344], [3.416, 8.999, 5.201], [9.628, 8.532, 5.594], [8.374, 5.579, 0.892], [5.965, 5.904, 5.564], [1.059, 3.647, 4.64], [3.025, 2.727, 10.043], [2.75, 1.484, 2.514], [3.601, 6.657, 3.238], [9.115, 9.443, 2.551], [9.679, 2.213, 2.467], [7.368, 7.523, 3.307], [1.598, 8.334, 8.13], [9.278, 4.684, 6.182], [3.313, 5.517, 10.036]]}}, "structure_relaxed_by_dft": {"cubic_cell_side_angstrom": 10.523, "positions_angstrom": {"Ga": [[5.521, 5.223, 1.224], [0.268, 7.642, 0.508], [2.328, 0.679, 7.228], [7.296, 8.765, 8.397], [1.537, 4.05, 7.623], [9.986, 6.197, 8.524], [3.797, 3.937, 4.788], [10.408, 6.206, 3.261], [8.444, 0.723, 10.46], [4.426, 7.436, 7.703], [0.496, 4.455, 0.467], [6.053, 2.983, 9.892], [8.067, 0.971, 4.79], [6.908, 5.51, 8.603], [3.824, 0.076, 9.93], [0.482, 0.634, 4.706], [1.585, 6.505, 5.789], [7.601, 4.074, 3.45], [6.523, 9.099, 5.873], [7.265, 8.255, 0.601]], "O": [[6.748, 6.646, 1.663], [10.416, 3.435, 7.097], [7.053, 7.282, 9.463], [7.144, 1.945, 0.431], [4.48, 3.917, 0.018], [4.635, 5.426, 4.23], [5.009, 2.788, 5.682], [6.308, 3.548, 8.134], [7.065, 9.252, 2.215], [1.029, 5.88, 7.591], [1.836, 4.275, 9.641], [9.283, 7.629, 3.798], [0.054, 7.812, 9.217], [6.077, 3.939, 2.431], [4.679, 1.031, 2.759], [9.848, 1.152, 9.359], [8.151, 1.671, 6.459], [9.625, 5.146, 10.01], [3.293, 7.419, 6.254], [3.926, 6.24, 1.28], [1.687, 7.006, 3.831], [6.334, 7.619, 4.88], [3.873, 8.619, 3.353], [7.534, 9.756, 9.911], [7.806, 2.164, 3.355], [0.651, 0.6, 6.532], [5.497, 5.962, 7.467], [0.486, 2.84, 1.246], [6.421, 0.078, 4.861], [1.672, 8.687, 1.018], [2.652, 3.017, 3.695], [10.301, 2.279, 4.289], [9.019, 4.885, 2.599], [2.458, 4.565, 5.971], [1.653, 0.101, 3.434], [4.799, 1.53, 9.256], [8.157, 9.009, 6.804], [3.506, 0.215, 5.892], [0.7, 6.03, 1.49], [2.608, 10.004, 8.612], [2.586, 1.104, 0.502], [5.579, 8.921, 7.518], [0.808, 8.195, 6.278], [7.474, 4.573, 5.222], [4.726, 9.384, 0.414], [2.624, 2.445, 7.888], [9.09, 7.891, 1.12], [6.841, 4.762, 10.342], [8.455, 5.83, 7.567], [0.101, 5.345, 4.92], [3.277, 7.23, 9.14], [9.563, 0.444, 1.44], [9.369, 10.221, 4.404]], "Zn": [[4.579, 2.516, 7.559], [6.2, 1.973, 2.132], [9.778, 1.661, 7.521], [3.421, 7.993, 0.485], [1.885, 8.803, 2.932], [6.916, 3.079, 6.378], [4.735, 1.084, 4.704], [0.649, 1.051, 0.259], [5.176, 9.679, 2.369], [3.382, 8.985, 5.191], [9.612, 8.512, 5.586], [8.35, 5.619, 0.884], [5.936, 5.891, 5.574], [1.044, 3.63, 4.67], [3.009, 2.708, 10.017], [2.74, 1.493, 2.499], [3.59, 6.647, 3.226], [9.104, 9.402, 2.556], [9.677, 2.2, 2.461], [7.346, 7.496, 3.307], [1.586, 8.32, 8.105], [9.254, 4.694, 6.158], [3.309, 5.494, 10.005]]}}, "run_times": ["melt and quench on the learned potential PET-MAD-S 1.6, 2 runs (96 atoms): 5,870 to 8,050 s each on 4 vCPUs (AMD EPYC).", "r²SCAN response to a field in our DFT code, 4 runs (96 to 103 atoms): 24 to 27 s each on one H100."]}